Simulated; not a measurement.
{"step": "MoO(C6H6)* → MoO* + C6H6*", "abbreviations": {"C6H6": "benzene, C6H6"}, "face": "Mo(110)", "about": "Part of a network of reactions for the thermal atomic layer deposition of Mo on itself. The slab was cut from the crystal at rev-vdW-DF2's lattice (a = 3.149 Å), and is 6.7 Å thick, with its lowest 50% of atoms held. In rev-vdW-DF2's tests of this slab with Cl, CO and an adatom, a finer k-mesh than the energies' moved an energy of adsorption by up to 0.03 eV (1.5%), a wider cell (where the site was the same) by 0.02 eV (0.8%), and more held layers by 0.02 eV (0.9%), where the percentages are of those energies' mean size. ", "method": "Plane-wave PAW DFT in our DFT code. rev-vdW-DF2 made the structures and vibrations, from starts that learned potentials proposed, and r²SCAN+rVV10, optB88-vdW and RPBE are single points on those structures. optB88-vdW is close kin to rev-vdW-DF2, so their agreement shows little, and RPBE has no dispersion, so it binds large fragments too weakly. A star marks what is adsorbed. Each fragment is alone in its cell on a clean face, where a film that grows is crowded and rough. Energies are electronic, with no zero-point energy unless they say so. The slab is Mo64, with its lowest 32 atoms held, in a cell of 1.12 nm² by 22.5 Å, with a dipole correction. Its k-mesh is 2×2 shifted for structures and 3×3 for energies, which are extrapolated from a Gaussian smearing of 0.2 eV. Each energy had a search for lower electronic states. rev-vdW-DF2's also tested for a magnet, and the other methods have spin only where it found one. Wavenumbers are with the slab held still, so by the reduced mass the stretch of a bond to one of its atoms is too low, by up to about half where that atom is much the lighter. Reactants and products are each at their lowest found, and apart, from runs that aren't among those timed here. Atoms count as bonded within 1.22 times the sum of their covalent radii plus 0.1 Å, and hollows of different stacking aren't told apart.", "search": "The learned potential PET-MAD began 32 scans, and refined the lowest, which it also tried at 24 other places. Another learned potential climbed from 32 copies of the lowest tops. DFT tried 2 of the lowest paths, and a lower one may exist. Moves between sites and conformers are taken to be faster than the step. One calculator jumped between all these structures, which is the likely cause of any warning on its trajectory's energy.", "known_errors": ["Against 15 barriers of small molecules on Ru, Rh, Ir and NiAl, derived from measurements (three are those of functionals that match molecular beams, one of them RPBE), the mean absolute error was 0.41 eV (46% of the mean size) in rev-vdW-DF2, 0.50 (55%) in r²SCAN+rVV10, 0.35 (39%) in optB88-vdW and 0.16 (18%) in RPBE. On average rev-vdW-DF2 put the 7 from the gas 0.56 eV (77%) too low, the 5 splittings on the surface 0.29 eV (31%) too low and the 3 recombinations 0.28 eV (22%) too high. In rev-vdW-DF2, 29 differences between them of over 0.2 eV (0.87 on average) were 58% off, and 86% had the right sign. So rev-vdW-DF2 missed our pass mark (0.2 eV and 25%, with differences under 50% off and 85% right in sign). RPBE met it. Trends between faces are barely tested. No measured case had a halogen, a precursor or a large ligand, or was on Mo or a silicide.", "In all 26 whole reactions that were checked against tabulated enthalpies (of metal halides, carbonyls and RuO₄), all four methods put the way from the gaseous precursor to the film too far uphill, by a mean 1.6 to 1.9 eV a molecule (47% to 57% of the mean size). Their spread doesn't show this error, and how it's shared among the steps is unknown.", "A random 162 steps were searched again on PET-MAD alone, about three times as hard and from another seed. In rev-vdW-DF2 its top was over 0.1 eV lower (about 14% of a typical barrier) in 24, and that much higher in 11. Only 10 of the lower ones were converged saddles that lead to the products, and those were at most 0.5 eV lower.", "As a test of the program alone, VASP made r²SCAN+rVV10 single points on the same structures for 1099 steps of smaller fragments without spin. Its barriers differed from our DFT code's by a mean 0.004 eV (0.6% of their mean size), and by at most 0.03."], "outcome": "The top is a saddle that was converged on DFT's forces, with a negative curvature along its mode. DFT relaxations from its two sides gave the structures before and after it. Those could stop at 0.05 eV/Å, so either may be a shelf and no true minimum.", "top_above_the_reactants_eV": {"rev-vdW-DF2": 0.62, "r²SCAN+rVV10": 0.68, "optB88-vdW": 0.58, "RPBE": 0.57, "range": "0.11 eV, 18% of their mean size (0.10 eV without RPBE)"}, "reaction_energy_eV": {"rev-vdW-DF2": 0.31, "r²SCAN+rVV10": 0.33, "optB88-vdW": 0.24, "RPBE": 0.16, "range": "0.17 eV, 65% of their mean size (0.09 eV without RPBE)", "signs": "agree"}, "rates": {"about": "By transition-state theory, at kT/h over the highest in free energy of the top and the two sides, with no tunnelling, diffusion or count of equivalent paths. Where two fragments meet, a constant is per site, and is to be multiplied by both coverages. The adsorbate's atoms vibrate harmonically on a rigid slab, with imaginary modes and those under 50 cm⁻¹ raised to that, which understates the entropy of what is loosely bound.", "°C": [200, 300, 400], "forward": {"rev-vdW-DF2_zero_point_change_to_the_top_eV": -0.02, "rev-vdW-DF2_prefactor_over_the_top_at_300_°C_per_s": "3.8e+12", "log10_rate_constant_per_s": {"rev-vdW-DF2": [6.1, 7.3, 8.1], "r²SCAN+rVV10": [5.5, 6.8, 7.6], "optB88-vdW": [6.6, 7.7, 8.4], "RPBE": [6.6, 7.7, 8.4], "range": [1.1, 0.9, 0.8], "range_without_RPBE": [1.1, 0.9, 0.8]}}, "backward": {"rev-vdW-DF2_zero_point_change_to_the_top_eV": -0.04, "rev-vdW-DF2_prefactor_over_the_top_at_300_°C_per_s": "1.2e+12", "log10_rate_constant_per_s": {"rev-vdW-DF2": [9.2, 9.7, 10.1], "r²SCAN+rVV10": [8.8, 9.4, 9.8], "optB88-vdW": [8.9, 9.4, 9.8], "RPBE": [8.1, 8.8, 9.3], "range": [1.1, 0.9, 0.8], "range_without_RPBE": [0.4, 0.3, 0.3]}}}, "in_rev-vdW-DF2": {"apart": {"MoO(C6H6)*": "Mo to 4 Mo; C to 2 Mo (×3); C to 1 Mo (×3); O to 3 Mo", "MoO*": "Mo to 4 Mo; O to 3 Mo", "C6H6*": "C to 2 Mo (×2); C to 1 Mo (×3); C to 3 Mo"}, "along_the_path": {"before": {"eV_against_the_top_on_the_structures_mesh": -0.13, "parting_Mo1–C6_Å": 2.42, "bonded": "Mo to 4 Mo; C to 1 Mo (×3); C to 2 Mo (×3); O to 3 Mo"}, "top": {"eV_against_the_top_on_the_structures_mesh": 0.0, "parting_Mo1–C6_Å": 2.65, "bonded": "Mo to 4 Mo; C to 1 Mo (×3); C to 2 Mo (×3); O to 2 Mo"}, "after": {"eV_against_the_top_on_the_structures_mesh": -0.01, "parting_Mo1–C6_Å": 3.01, "bonded": "Mo to 5 Mo; C to 1 Mo (×3); C to 2 Mo (×3); O to 2 Mo"}}, "at_the_top": {"bonds_to_the_slab_Å": {"Mo1–Mo(s)": [2.33, 2.46, 3.06, 3.13], "C2–Mo(s)": [2.27], "C4–Mo(s)": [2.46, 2.52], "C6–Mo(s)": [2.13], "C8–Mo(s)": [2.42, 2.6], "C10–Mo(s)": [2.19], "C12–Mo(s)": [2.59, 2.62], "O14–Mo(s)": [2.05, 2.15]}, "own_bonds_Å": {"C2–C4": 1.47, "Mo1–C6": 2.65, "C4–C6": 1.48, "Mo1–H7": 2.17, "C6–C8": 1.48, "C8–C10": 1.47, "C2–C12": 1.43, "C10–C12": 1.45, "Mo1–O14": 2.03}, "bader_charge_e": -1.82, "bader_charges_e": {"Mo1": 0.46, "C2": -0.18, "C4": -0.25, "C6": -0.27, "C8": -0.24, "C10": -0.2, "C12": -0.16, "O14": -1.11}, "work_function_eV": {"clean": 4.84, "with_it": 4.06}, "d_band_centre_of_the_bonded_atoms_when_clean_eV": -0.21, "largest_move_of_a_slab_atom_Å": 0.23, "wavenumbers_cm-1": "47 104 132 137 187 217 231 250 266 293 390 435 469 527 528 539 605 669 698 783 814 840 862 870 880 939 984 1008 1067 1098 1190 1236 1297 1298 1345 1384 2554 2856 2900 3041 3058 3065", "structure_Å": "Mo1 0.00 0.00 1.83; C2 3.78 3.22 2.28; H3 3.77 4.19 2.77; C4 2.50 2.54 2.03; H5 1.60 3.14 2.30; C6 2.37 1.09 2.25; H7 1.66 0.69 3.04; C8 3.63 0.33 2.09; H9 3.58 -0.73 2.41; C10 4.93 0.98 2.32; H11 5.71 0.43 2.86; C12 4.97 2.43 2.33; H13 5.89 2.89 2.72; O14 -2.02 -0.17 1.65; Mo(s) -0.25 1.23 -0.14; Mo(s) 0.68 -1.56 0.05; Mo(s) 2.42 1.01 0.12; Mo(s) -2.03 -1.55 0.15; Mo(s) 4.29 3.56 0.10; Mo(s) 1.51 3.65 -0.01; Mo(s) 5.23 0.99 0.16; Mo(s) -2.96 1.03 0.13"}}, "doubts": ["Some of these results are doubtful; see the notes after them."], "notes_on_the_results": {"doubts": ["MoO(C6H6)* has a ring that lies on the slab, and holds its Mo by only one carbon, so it's well on the way to splitting.", "On a rigid slab the saddle has no imaginary mode, so its lowest one is left out of the rates."]}, "run_times": ["a search for a fragment's poses with the learned potential PET-MAD (78 atoms): 814 s on 16 vCPUs (AMD EPYC).", "a search for a step's saddles with the learned potential PET-MAD (78 atoms): 1,302 s on 16 vCPUs (AMD EPYC).", "rev-vdW-DF2 search for a saddle and its ends in our DFT code, with the learned potential PET-MAD choosing the steps, 2 runs (78 atoms): 499 to 897 s each on 16 vCPUs (AMD EPYC).", "rev-vdW-DF2 relaxation of a slab in our DFT code (64 atoms): 29 s on 16 vCPUs (AMD EPYC).", "rev-vdW-DF2 single point on a slab in our DFT code, with a search for lower electronic states, 3 runs (64 to 78 atoms): 19 to 352 s each on 16 vCPUs (AMD EPYC).", "r²SCAN+rVV10 single point on a slab in our DFT code, with a search for lower electronic states, 2 runs (64 to 78 atoms): 123 to 210 s each on 16 vCPUs (AMD EPYC).", "optB88-vdW single point on a slab in our DFT code, with a search for lower electronic states, 2 runs (64 to 78 atoms): 37 to 69 s each on 16 vCPUs (AMD EPYC).", "RPBE single point on a slab in our DFT code, with a search for lower electronic states, 2 runs (64 to 78 atoms): 32 to 58 s each on 16 vCPUs (AMD EPYC).", "searches for saddles and their ends with a learned potential, and not DFT (78 atoms): 6 s on one shared H100.", "rev-vdW-DF2 force constants of an adsorbate by finite differences in our DFT code, 3 runs (78 atoms): 529 to 725 s each on 16 vCPUs (AMD EPYC)."]}